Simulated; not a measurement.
{"formula": "Sc2Cr4Al3C3", "space_group": "C2/c", "property": "magnetic ground state among collinear orders", "method": {"name": "r²SCAN", "program": "dft", "known_error": "On metals of V to Ni other than oxides and halides in our tests, it told rightly whether a magnet has a net moment or is an antiferromagnet in 82 of 96, made strong magnets' net moments 14% too large on average, and gave moments to 13 of 22 that have no magnetic order. Its competing phases and elements may have used any of our builds. Put on one zero, their energies agreed within 0.13 meV per atom in nine of ten, but about one magnetic run in fifty ended in another state."}, "notes": ["The moments are spins alone, and a site's is that within a sphere whose radius is about 0.4 of its atom's shortest bond.", "A label such as Cr1 counts that element's sites, in the structure's order.", "Plain r²SCAN's moments in the antiferromagnetic metals that we tested were about right where the measured ones are large, but 1 to 2 μB too high where those are about 2 μB or less. Plain r²SCAN also gives moments, small or large, to many metals that have no magnetic order."], "caution": "Some of these results are doubtful; see the notes after them.", "values": {"magnetic_order": "antiferromagnetic", "kind_of_order_is_decided_in_this_method": true, "net_moment_μB_per_formula_unit": 0.0, "site_moments_μB": {"Sc": [0.04, -0.04], "Cr1": [1.37, -1.37], "Cr2": [1.38, -1.38], "Al1": [0.05, -0.05], "Al2": [0.05, -0.05]}, "list_of_orders": [{"order": "the ground state's order (spins opposed in all of the Cr1–Cr1 pairs at 2.60 Å, all of the Cr2–Cr2 pairs at 2.60 Å and none of the Cr1–Cr2 pairs at 4.52 Å)", "energy_meV_per_magnetic_atom": -26}, {"order": "parallel spins", "energy_meV_per_magnetic_atom": 0}, {"order": "spins opposed in none of the Cr1–Cr1 pairs at 2.60 Å, none of the Cr2–Cr2 pairs at 2.60 Å and all of the Cr1–Cr2 pairs at 4.52 Å", "energy_meV_per_magnetic_atom": 6.5}]}, "structure": {"cell": {"a": 9.067, "b": 5.243, "c": 13.227, "beta": 103.43}, "sites": [["Sc", "8f", 0.0422, 0.0799, 0.889], ["Cr", "8f", 0.1083, 0.4057, 0.0749], ["Cr", "8f", 0.2306, 0.4213, 0.4251], ["Al", "4e", 0, 0.4258, 0.25], ["Al", "8f", 0.2456, 0.1605, 0.2508], ["C", "4c", 0.25, 0.25, 0], ["C", "8f", 0.087, 0.2614, 0.4998]], "relaxed_in": "r²SCAN", "starting_structure": "a calculated one from the Open Quantum Materials Database"}, "ground_state": {"method": "r²SCAN", "program": "dft", "energy_above_hull_meV_per_atom": 0}, "notes_on_the_results": {"notes": ["By their coarse meshes of k-points, the list's energies can be several meV off.", "Spins are opposed in all of the Cr1–Cr1 pairs at 2.64 Å and in all of the Cr2–Cr2 pairs at 2.64 Å. The spins form (001) layers 1.9 to 4.5 Å apart, two up and two down.", "This is the lowest state found from 24 collinear starts. The list's distances and energies, per Cr, are from rougher runs with fewer k-points, on the structure relaxed from parallel spins. With the two compared states relaxed and with the full k-points, this state lies 32 meV per Cr below parallel spins. The list leaves out further states, from +10.9 up."]}}